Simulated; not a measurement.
{"formula": "Co5SbO8", "space_group": "C2/c", "property": "Mössbauer parameters", "of": {"nucleus": "121Sb"}, "method": {"name": "r²SCAN", "program": "dft", "known_error": "In our tests its isomer shifts missed 16 measured ones by 0.5 mm/s on average, and its quadrupole couplings missed 83 measured ones of various elements, three of them Sb's, by 10% in the median."}, "notes": ["The parameters are for atoms at rest. Velocities are for the γ ray of 37.13 keV. They are calculated without the U, on the structure and in the magnetic order that r²SCAN+U gave. The coupling is eQVzz, for the ground level's tabulated quadrupole moment Q of −543 mb (Stone, IAEA, INDC(NDS)-0833, 2021).", "The hyperfine field rests on the calculated magnetic order, leaves out its orbital and dipolar parts, and isn't given as a value. At Sb in Pd₂MnSb it was 15% too large (Phys. Rev. C 13, OSTI 7362589).", "The isomer shift is against InSb, from the density at the nucleus by a straight line that is fitted to the measured shifts of 16 sites. In our tests that line put InSb itself at +0.47 mm/s, and not at zero. How well it ranks similar crystals hasn't been tested.", "Spin–orbit coupling is left out, which can move the gradients at and beside Sb. In our tests it moved some heavy elements' by next to nothing, and Bi's in Bi₂Se₃ by over half.", "The gradients are those of the magnetic state, whose order, uneven filling of the orbitals or slight distortion can give a site a gradient or an asymmetry that the structure's symmetry forbids.", "The remaining notes are on the crystal's structure and ground state.", "In our tests on oxides, the gap in r²SCAN with a U missed measured ones by 0.5 eV on average, and was about as often too wide as too narrow.", "r²SCAN+U can choose the wrong magnetic order, or give one to a crystal that really has none."], "caution": "Some of these results are doubtful; see the notes after them.", "structure": {"cell": {"a": 10.343, "b": 5.952, "c": 10.682, "beta": 108.98}, "sites": [["Co", "4a", 0, 0, 0], ["Co", "4b", 0, 0.5, 0], ["Co", "4c", 0.25, 0.25, 0], ["Co", "8f", 0.1812, 0.2502, 0.298], ["Sb", "4e", 0, 0.7499, 0.25], ["O", "8f", 0.1124, 0.2344, 0.1038], ["O", "8f", 0.1146, 0.0181, 0.8719], ["O", "8f", 0.1138, 0.2446, 0.6302], ["O", "8f", 0.1163, 0.4786, 0.8694]], "relaxed_in": "r²SCAN+U (U = 2.3 eV on Co)", "starting_structure": "a calculated one from the Materials Project"}, "values": {"sites": {"Sb": {"isomer_shift_mm_per_s": 6.79, "quadrupole_coupling_mm_per_s": 0.81, "Vzz_1e21_V_per_m2": -1.85, "asymmetry": 0.8, "Vzz_axis": "at 47° to its shortest bond (to O)", "contact_hyperfine_field_T": null}}}, "ground_state": {"method": "r²SCAN+U", "program": "dft", "energy_above_hull_meV_per_atom": 16, "magnetic_order": "ferrimagnetic", "kind_of_order_is_decided_in_this_method": false}, "notes_on_the_results": {"notes": ["At Sb the calculation gives a contact hyperfine field of −35.0 T, counted as positive along the crystal's net spin moment.", "By Löwdin's projections, Sb's valence shell holds 1.04 s and 1.81 p electrons, of which the p orbital along the axis of Vzz holds 0.61 electrons, and the two across it 0.60 each on average. These counts move charge from anions to cations, so they compare only between sites with like neighbours, and to about 0.03 electron. In our tests an imbalance of under 0.2 electron followed the gradient poorly. In a few test crystals an s electron was worth about −19 mm/s of shift, and a p electron +1.", "By the DFT code in r²SCAN the crystal is a metal, with moments of up to 2.50 μB, so these values are of another state than the DFT code's in r²SCAN+U.", "The remaining notes are on the crystal's structure and ground state.", "The electrons with a U may settle in several states, and this is the lowest that a search found in this cell."]}, "run_times": {"this_property": ["r²SCAN single point, 3 runs (28 atoms, spin-polarised): from 2.5 min (288 k-points) to 3.4 min (32 k-points) on 16 vCPUs (AMD EPYC), summing to 8.8 min.", "r²SCAN single point with electric field gradients, 2 runs (28 atoms, spin-polarised): 72 s (192 k-points) and 2.9 min (375 k-points) on 16 vCPUs (AMD EPYC).", "Together these used 3.4 vCPU-hours."]}}